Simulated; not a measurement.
{"material": "amorphous SiO₂/largely crystalline HfO₂ with an oxide layer of Be", "family": "dipole layers between amorphous silica and largely crystalline hafnia", "design": {"dopant": "Be", "codopant": null, "share": 50}, "added_cations_1e14_per_cm2": {"Be": 7.26}, "method": "Learned potentials made this structure. NEP89 quenched the two films, and PET-MAD relaxed them, and then, with every mass set to 25 u, melted the middle of the stack at 5000 K, held it at 3200 K for 4.5 ps, cooled it to 1400 K in 9 ps and then to 100 K, and relaxed it. r²SCAN at 500 eV (PAW, Γ point, dipole correction) then relaxed it for up to 12 steps, towards 0.12 eV/Å. Atoms tagged 0 stayed where the potentials put them, and those tagged 2 moved as one body. The undoped stacks' and crystalline oxides' values were calculated beforehand in the DFT code, with the same PAW files. A threshold shift is the vacuum step of a blank, which is the same stack with a layer of HfO₂, less this stack's.", "check_against_measurements": "This method missed its check: for six elements, differences between mean shifts were 0.32 V off, where 0.25 was allowed and predicting no change gives 0.44. That supports a large change's direction, and not its size. The other quantities are unchecked. No measured shift was compared for Be.", "limits": "There is no silicon channel, gate metal or fixed charge, and the layer was put at the interface by hand. The potentials have no explicit long-range electrostatics. PET-MAD's energies favour large dipoles more than r²SCAN's do, so it probably exaggerates differences between layers. The slab's free faces can set its gap. The melt's height is fixed by an assumed volume for each oxide, which the added thickness mostly repeats.", "note": "This is one small glass. Its step scatters from glass to glass by 0.6 to 1.2 V, depending on the layer, so only the mean of many is a prediction. A state's shares are as the DFT code divides it among the atoms, and another division would give other shares.", "zero_of_the_shifts": "The blank only adds HfO₂ to HfO₂, which should shift nothing, yet its vacuum step lies 0.26 ± 0.05 V from that of the stack with no layer, for an unknown cause. So the zero of these shifts is unsure by about that much, and those from the blank were mostly more negative than the measured ones.", "threshold_shift_of_all_cells_V": {"mean": 0.151, "standard_error": 0.078, "cells": 127, "mean_from_the_stack_with_no_layer": 0.411}, "r2SCAN": {"vacuum_step_hafnia_less_silica_eV": -0.368, "slab_gap_eV": 3.537, "highest_filled_state_shares": {"O": 0.95, "Si": 0.0, "Hf": 0.04, "Be": 0.01}, "lowest_empty_state_shares": {"O": 0.55, "Si": 0.45, "Hf": 0.0, "Be": 0.0}, "threshold_shift_V": -1.254, "largest_force_left_eV_per_angstrom": 0.066, "dopants": {"Be": {"effective_coordination_number": 2.92, "oxygen_bond_angstrom": 1.552, "share_of_its_oxygens_on_Si": 0.58, "share_of_its_oxygens_on_Hf": 0.5}}, "Si_O_Si_bridges": 39, "oxygens_on_one_Si": 17, "O_O_bonds": 0}, "structure_from_the_learned_potentials": {"cell_angstrom": [10.5, 10.5, 28.0], "elements": "O Si O Si O O O Si Si Si Si O O O O O O O Si O O O O O O O O Si Si O O O Si Si Si Si O O O O O Si O Si Si O O Si O O O Si Si Si O O Si O O O O O O O O O O Si Si O O Si O O O O Hf O Hf O Hf O O O O O O O Hf O O O O Hf O Hf Hf Hf Hf Hf O O O O O O O O Hf Hf O O O O O O O O Hf Hf O O Hf O Hf O O Hf O Hf O Hf O O Hf O Hf O Hf Hf O Hf O O Be Be Be O O Be O O O Be O O Be O Be Be", "tags": "1110001101110111100011001101110100101100111100011110000000010000010000011221121111111212211212212211222212111121112221121222222221121121221211221111111111111111", "positions_angstrom": [[7.913, 7.144, 12.006], [1.682, 7.346, 12.412], [6.252, 2.843, 9.676], [8.991, 2.382, 6.574], [5.299, 9.043, 7.473], [9.316, 6.219, 5.488], [0.627, 8.603, 12.496], [8.958, 0.821, 11.801], [4.609, 7.704, 8.056], [1.297, 2.145, 11.956], [7.045, 1.416, 14.267], [10.482, 8.704, 9.948], [9.418, 9.768, 7.836], [0.09, 1.03, 11.813], [7.024, 5.52, 10.075], [2.234, 2.194, 13.251], [4.424, 4.929, 9.767], [3.86, 3.095, 8.362], [1.38, 1.75, 6.933], [6.755, 5.609, 5.481], [2.146, 7.208, 13.943], [4.675, 7.868, 9.616], [10.026, 8.776, 5.487], [5.055, 3.831, 6.222], [6.683, 4.628, 12.448], [8.354, 1.328, 10.399], [8.08, 2.36, 7.928], [4.454, 8.032, 11.206], [0.554, 4.876, 10.738], [7.984, 5.399, 14.479], [10.437, 7.407, 7.686], [5.554, 0.965, 13.614], [5.292, 5.45, 6.154], [2.692, 6.386, 6.505], [2.953, 1.324, 9.422], [8.342, 5.941, 9.114], [5.355, 6.845, 11.856], [9.691, 5.34, 9.912], [0.071, 2.704, 6.847], [8.96, 0.892, 5.87], [1.8, 4.4, 9.786], [0.937, 0.318, 15.76], [0.453, 3.499, 11.624], [8.038, 8.473, 12.958], [9.948, 10.167, 6.338], [8.339, 5.241, 7.673], [8.464, 3.611, 5.655], [7.306, 1.732, 9.212], [6.676, 9.106, 13.441], [0.253, 10.44, 14.402], [7.429, 0.47, 15.515], [4.161, 2.634, 6.84], [5.199, 0.071, 7.988], [8.218, 5.172, 6.054], [0.951, 0.298, 6.335], [2.693, 2.35, 6.168], [10.4, 7.28, 6.055], [2.547, 5.174, 7.598], [3.906, 0.121, 8.967], [9.117, 8.287, 14.104], [8.208, 7.57, 8.955], [5.4, 6.366, 7.521], [3.919, 6.022, 5.471], [6.625, 0.3, 8.696], [1.715, 1.569, 8.497], [2.55, 1.713, 10.875], [4.995, 1.237, 6.862], [9.597, 8.398, 8.686], [3.162, 4.442, 8.926], [3.12, 7.67, 7.399], [1.366, 6.71, 5.654], [6.741, 6.04, 11.725], [4.635, 6.571, 15.097], [1.815, 9.695, 22.525], [1.816, 6.197, 22.529], [2.113, 1.494, 15.895], [3.068, 8.377, 15.299], [1.813, 2.694, 22.525], [6.44, 9.844, 16.877], [2.136, 4.734, 18.187], [4.113, 0.828, 18.472], [2.782, 9.976, 18.545], [5.089, 1.065, 16.624], [1.714, 4.429, 15.78], [2.891, 7.708, 11.435], [4.22, 4.447, 20.516], [8.211, 6.226, 18.534], [9.47, 4.452, 20.514], [2.966, 7.946, 22.101], [8.23, 9.68, 17.981], [0.155, 9.613, 18.818], [9.473, 7.945, 20.516], [9.88, 7.276, 16.622], [2.962, 0.945, 22.098], [6.741, 0.948, 20.712], [0.929, 5.998, 17.136], [0.38, 9.695, 20.996], [5.631, 6.196, 21.0], [3.617, 5.141, 16.038], [9.254, 7.911, 18.471], [9.467, 0.951, 20.513], [1.495, 4.447, 20.711], [9.506, 9.699, 22.464], [9.504, 2.699, 22.465], [4.355, 3.318, 15.432], [9.508, 6.197, 22.471], [4.622, 4.625, 17.666], [6.922, 2.953, 14.757], [1.311, 2.99, 17.249], [8.698, 4.162, 18.511], [6.745, 4.448, 20.71], [8.839, 9.639, 11.875], [10.47, 1.146, 16.818], [0.326, 6.57, 18.927], [4.216, 0.946, 20.515], [7.067, 6.196, 22.528], [4.257, 9.698, 22.473], [0.935, 6.061, 11.757], [5.878, 3.067, 16.981], [8.212, 0.947, 22.097], [7.242, 4.54, 17.041], [4.257, 6.194, 22.469], [8.216, 7.946, 22.099], [1.5, 7.946, 20.709], [2.963, 4.444, 22.099], [7.064, 2.699, 22.526], [6.747, 7.945, 20.711], [5.627, 2.698, 20.999], [7.066, 9.695, 22.526], [9.273, 0.882, 18.414], [10.449, 2.712, 18.866], [5.628, 9.696, 21.0], [6.992, 7.734, 16.349], [9.945, 4.504, 17.024], [0.377, 2.697, 20.996], [7.924, 2.29, 18.052], [8.214, 4.447, 22.099], [1.491, 0.946, 20.709], [3.661, 1.534, 14.498], [0.379, 6.198, 21.0], [5.656, 9.963, 18.75], [8.192, 6.141, 16.174], [4.222, 7.952, 20.518], [4.254, 2.696, 22.468], [10.247, 9.026, 11.343], [3.496, 4.072, 18.753], [5.55, 9.985, 12.912], [4.789, 9.506, 11.711], [5.47, 2.54, 18.887], [5.6, 7.554, 15.722], [3.24, 10.117, 14.334], [4.856, 8.857, 16.093], [8.161, 1.389, 13.059], [5.834, 4.296, 9.863], [2.595, 6.946, 16.691], [1.494, 9.411, 16.422], [1.508, 9.523, 18.025], [2.901, 2.514, 18.362], [7.189, 4.271, 13.862], [10.381, 9.085, 13.846]]}, "structure_after_r2SCAN": {"cell_angstrom": [10.5, 10.5, 28.0], "elements": "O Si O Si O O O Si Si Si Si O O O O O O O Si O O O O O O O O Si Si O O O Si Si Si Si O O O O O Si O Si Si O O Si O O O Si Si Si O O Si O O O O O O O O O O Si Si O O Si O O O O Hf O Hf O Hf O O O O O O O Hf O O O O Hf O Hf Hf Hf Hf Hf O O O O O O O O Hf Hf O O O O O O O O Hf Hf O O Hf O Hf O O Hf O Hf O Hf O O Hf O Hf O Hf Hf O Hf O O Be Be Be O O Be O O O Be O O Be O Be Be", "tags": "1110001101110111100011001101110100101100111100011110000000010000010000011221121111111212211212212211222212111121112221121222222221121121221211221111111111111111", "positions_angstrom": [[7.901, 7.081, 11.995], [1.639, 7.25, 12.428], [6.246, 2.828, 9.667], [8.991, 2.382, 6.574], [5.299, 9.043, 7.473], [9.316, 6.219, 5.488], [0.615, 8.535, 12.505], [8.913, 0.753, 11.798], [4.609, 7.704, 8.056], [1.244, 2.076, 11.957], [6.949, 1.336, 14.25], [10.48, 8.676, 9.952], [9.418, 9.768, 7.836], [0.046, 0.952, 11.803], [7.019, 5.505, 10.054], [2.158, 2.142, 13.261], [4.429, 4.921, 9.761], [3.86, 3.095, 8.362], [1.38, 1.75, 6.933], [6.755, 5.609, 5.481], [2.135, 7.122, 13.946], [4.649, 7.862, 9.616], [10.026, 8.776, 5.487], [5.055, 3.831, 6.222], [6.63, 4.564, 12.392], [8.344, 1.297, 10.394], [8.08, 2.36, 7.928], [4.377, 7.949, 11.208], [0.525, 4.825, 10.734], [7.902, 5.317, 14.459], [10.437, 7.407, 7.686], [5.458, 0.88, 13.603], [5.292, 5.45, 6.154], [2.692, 6.386, 6.505], [2.944, 1.31, 9.431], [8.342, 5.941, 9.114], [5.333, 6.798, 11.838], [9.685, 5.323, 9.894], [0.071, 2.704, 6.847], [8.96, 0.892, 5.87], [1.803, 4.405, 9.794], [0.833, 0.25, 15.756], [0.402, 3.414, 11.554], [8.005, 8.423, 12.935], [9.948, 10.167, 6.338], [8.339, 5.241, 7.673], [8.464, 3.611, 5.655], [7.306, 1.725, 9.213], [6.631, 9.056, 13.359], [0.163, 10.41, 14.378], [7.302, 0.403, 15.518], [4.161, 2.634, 6.84], [5.199, 0.071, 7.988], [8.218, 5.172, 6.054], [0.951, 0.298, 6.335], [2.693, 2.35, 6.168], [10.4, 7.28, 6.055], [2.547, 5.174, 7.598], [3.906, 0.121, 8.967], [9.074, 8.244, 14.087], [8.208, 7.57, 8.955], [5.4, 6.366, 7.521], [3.919, 6.022, 5.471], [6.625, 0.3, 8.696], [1.715, 1.569, 8.497], [2.507, 1.659, 10.881], [4.995, 1.237, 6.862], [9.597, 8.398, 8.686], [3.162, 4.442, 8.926], [3.12, 7.67, 7.399], [1.366, 6.71, 5.654], [6.721, 5.997, 11.712], [4.593, 6.422, 15.143], [1.675, 9.568, 22.552], [1.676, 6.07, 22.556], [1.997, 1.432, 15.895], [2.974, 8.298, 15.349], [1.673, 2.567, 22.552], [6.341, 9.738, 16.886], [2.021, 4.634, 18.211], [3.993, 0.711, 18.496], [2.655, 9.868, 18.497], [4.954, 0.963, 16.632], [1.603, 4.352, 15.813], [2.83, 7.524, 11.392], [4.08, 4.32, 20.542], [8.078, 6.098, 18.554], [9.33, 4.326, 20.541], [2.826, 7.818, 22.128], [8.11, 9.581, 18.006], [0.036, 9.496, 18.834], [9.333, 7.818, 20.543], [9.754, 7.17, 16.647], [2.822, 0.818, 22.125], [6.601, 0.82, 20.739], [0.822, 5.913, 17.165], [0.24, 9.568, 21.022], [5.491, 6.07, 21.027], [3.52, 5.038, 16.072], [9.111, 7.79, 18.496], [9.326, 0.824, 20.54], [1.355, 4.32, 20.738], [9.366, 9.572, 22.49], [9.364, 2.572, 22.492], [4.255, 3.227, 15.448], [9.368, 6.07, 22.498], [4.51, 4.498, 17.701], [6.828, 2.882, 14.69], [1.192, 2.898, 17.271], [8.593, 4.047, 18.54], [6.605, 4.321, 20.736], [8.817, 9.572, 11.844], [10.356, 1.043, 16.828], [0.192, 6.456, 18.952], [4.076, 0.819, 20.542], [6.927, 6.069, 22.555], [4.117, 9.571, 22.5], [0.852, 5.968, 11.814], [5.773, 2.952, 17.029], [8.072, 0.82, 22.124], [7.139, 4.405, 17.043], [4.117, 6.067, 22.496], [8.076, 7.819, 22.126], [1.36, 7.819, 20.736], [2.822, 4.317, 22.126], [6.924, 2.572, 22.553], [6.607, 7.818, 20.738], [5.487, 2.571, 21.026], [6.926, 9.568, 22.553], [9.164, 0.772, 18.435], [10.326, 2.599, 18.884], [5.488, 9.568, 21.027], [6.916, 7.616, 16.359], [9.827, 4.416, 17.048], [0.237, 2.57, 21.023], [7.808, 2.176, 18.081], [8.074, 4.32, 22.126], [1.351, 0.819, 20.736], [3.578, 1.456, 14.535], [0.239, 6.071, 21.026], [5.529, 9.843, 18.745], [8.094, 5.994, 16.189], [4.082, 7.825, 20.545], [4.114, 2.569, 22.494], [10.249, 8.995, 11.352], [3.366, 3.95, 18.757], [5.462, 9.914, 12.907], [4.614, 9.422, 11.764], [5.35, 2.418, 18.912], [5.528, 7.441, 15.738], [3.115, 10.049, 14.401], [4.789, 8.757, 16.049], [8.076, 1.284, 13.044], [5.832, 4.276, 9.881], [2.499, 6.86, 16.724], [1.352, 9.322, 16.404], [1.363, 9.424, 18.01], [2.778, 2.406, 18.382], [7.104, 4.195, 13.829], [10.338, 9.036, 13.843]]}, "run_times": ["melt and quench of 2 cells with the learned potential PET-MAD, 64 runs (160 atoms): 2,552 to 5,423 s each on 4 vCPUs (AMD EPYC, Intel Xeon).", "r²SCAN relaxation, 127 runs (160 atoms): 100 to 763 s each on 16 vCPUs (AMD EPYC, Intel Xeon).", "HSE06 single point, 4 runs (160 atoms): 381 to 795 s each on 16 vCPUs (AMD EPYC, Intel Xeon)."]}